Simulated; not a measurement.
{"formula": "Li2CaGeO4", "space_group": "I-42m", "property": "infrared spectrum", "method": {"name": "r²SCAN, from the harmonic vibrations at Γ and the Born charges", "program": "dft", "known_error": "In our tests of r²SCAN on 200 measured infrared and Raman lines of 41 crystals, half of the frequencies were within 1.6% and nine in ten within 7%, soft ones worst, but no intensity was compared with a measurement."}, "notes": ["By symmetry, the optical modes are 2A1 + 2B1, seen in Raman spectra alone; 4B2 + 6E, seen in both Raman and infrared spectra; and A2, seen in neither.", "Only a few kinds of bond are examined in naming a mode's motion, so it may also stretch others.", "The lines are at their harmonic, transverse frequencies. Stability away from Γ wasn't calculated. Intensities are areas, averaged over directions and for a mole of the formula as it's written. A relative one has the largest as 100, and is null where symmetry forbids the line. Brackets give the direction of the field that is absorbed. Only the main shares of the kinetic energy are given.", "The remaining notes are on the crystal's structure and ground state.", "The gap in r²SCAN is typically 20 to 30% too narrow, by our tests."], "structure": {"cell": {"a": 5.124, "c": 6.583}, "sites": [["Li", "4d", 0, 0.5, 0.25], ["Ca", "2a", 0, 0, 0], ["Ge", "2b", 0, 0, 0.5], ["O", "8i", 0.2019, 0.2019, 0.3508]], "relaxed_in": "r²SCAN", "starting_structure": "a measured one from the Crystallography Open Database"}, "values": {"infrared_active_lines": 10, "strongest_line_cm-1": 499, "its_intensity_km_per_mol": 1216, "total_intensity_km_per_mol": 4342, "highest_polar_longitudinal_frequency_cm-1": 819, "lines": [{"frequency_cm-1": 185, "symmetry": "B2 (∥ c)", "relative_intensity": 28, "raman_active": true, "kinetic_energy": "Ca 76%, O 15%"}, {"frequency_cm-1": 239, "symmetry": "E (⊥ c)", "relative_intensity": 35, "raman_active": true, "kinetic_energy": "Ca 77%"}, {"frequency_cm-1": 281, "symmetry": "E (⊥ c)", "relative_intensity": 6, "raman_active": true, "kinetic_energy": "O 98%", "motion": "turns GeO₄ groups"}, {"frequency_cm-1": 317, "symmetry": "A1", "relative_intensity": null, "raman_active": true, "kinetic_energy": "O 100%", "motion": "bends GeO₄ groups"}, {"frequency_cm-1": 363, "symmetry": "E (⊥ c)", "relative_intensity": 24, "raman_active": true, "kinetic_energy": "O 52%, Ge 30%, Li 17%", "motion": "bends GeO₄ groups"}, {"frequency_cm-1": 369, "symmetry": "A2", "relative_intensity": null, "raman_active": false, "kinetic_energy": "O 100%", "motion": "turns GeO₄ groups"}, {"frequency_cm-1": 369, "symmetry": "B2 (∥ c)", "relative_intensity": 4, "raman_active": true, "kinetic_energy": "Li 82%"}, {"frequency_cm-1": 373, "symmetry": "B2 (∥ c)", "relative_intensity": 49, "raman_active": true, "kinetic_energy": "O 62%, Ge 26%", "motion": "bends GeO₄ groups"}, {"frequency_cm-1": 393, "symmetry": "B1", "relative_intensity": null, "raman_active": true, "kinetic_energy": "O 97%", "motion": "bends GeO₄ groups"}, {"frequency_cm-1": 415, "symmetry": "B1", "relative_intensity": null, "raman_active": true, "kinetic_energy": "Li 97%"}, {"frequency_cm-1": 480, "symmetry": "E (⊥ c)", "relative_intensity": 3, "raman_active": true, "kinetic_energy": "Li 99%"}, {"frequency_cm-1": 499, "symmetry": "E (⊥ c)", "relative_intensity": 100, "raman_active": true, "kinetic_energy": "Li 76%, O 23%"}, {"frequency_cm-1": 710, "symmetry": "B2 (∥ c)", "relative_intensity": 28, "raman_active": true, "kinetic_energy": "O 87%", "motion": "stretches Ge–O antisymmetrically"}, {"frequency_cm-1": 720, "symmetry": "E (⊥ c)", "relative_intensity": 80, "raman_active": true, "kinetic_energy": "O 85%, Ge 15%", "motion": "stretches Ge–O antisymmetrically"}, {"frequency_cm-1": 732, "symmetry": "A1", "relative_intensity": null, "raman_active": true, "kinetic_energy": "O 100%", "motion": "stretches Ge–O symmetrically"}]}, "ground_state": {"method": "r²SCAN", "program": "dft", "energy_above_hull_meV_per_atom": 0, "magnetic_order": "none"}, "notes_on_the_results": {"notes": ["The Born charges, as means over directions and each element's atoms, are 1.00 for Li, 2.42 for Ca, 3.09 for Ge and −1.88 for O. A line's dipole needn't follow from the mean Born charges, since their principal values run from −2.35 to −1.53 for O."]}, "run_times": {"this_property": ["r²SCAN DFPT Γ-point phonons, permittivity and Born charges with their ground state (8 atoms, 5×5×5 k-mesh, further k-points of its own for the field's response): 22 s on 4 vCPUs (AMD EPYC)."]}}